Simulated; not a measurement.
{"formula": "PdNTe", "space_group": "P2_1/c", "property": "band gap", "method": {"name": "HSE06, without phonons or spin–orbit coupling, but for the values that name the coupling", "program": "dft", "known_error": "In our tests HSE06 closed several narrow gaps, of up to 0.3 eV, and an optical one of 0.75 eV. A zero can also be false where the real crystal has a lower symmetry."}, "notes": ["The calculation keeps the crystal's symmetry, so it could miss a gap that needs orbitals or charges to order, or atoms to pair."], "structure": {"cell": {"a": 11.08, "b": 3.669, "c": 6.621, "beta": 97.2}, "sites": [["Pd", "4e", 0.072, 0.2498, 0.3901], ["N", "4e", 0.4696, 0.0939, 0.4539], ["Te", "4e", 0.1825, 0.7501, 0.1632]], "relaxed_in": "r²SCAN+rVV10", "starting_structure": "a calculated one from the Alexandria database"}, "values": {"band_gap_eV": 0.0, "band_gap_with_spin_orbit_eV": 0.0}, "ground_state": {"method": "r²SCAN+rVV10", "program": "dft", "energy_above_hull_meV_per_atom": 97, "band_gap_eV": 0.0, "band_gap_with_spin_orbit_eV": 0.0, "magnetic_order": "none"}, "notes_on_the_results": {"notes": ["When HSE06 is made self-consistent with spin–orbit coupling, there is still no gap."]}, "run_times": {"this_property": ["HSE06 single point with band energies (12 atoms, 70 k-points, bands at 12 k-points): 46 s on 16 vCPUs (AMD EPYC).", "HSE06 single point (12 atoms, 70 k-points): 27 s on 16 vCPUs (AMD EPYC).", "r²SCAN+SOC single point with band energies (12 atoms, 100 k-points, with a search for the band edges over many further k-points): 40 s on 16 vCPUs (AMD EPYC).", "HSE06+SOC single point with band energies (12 atoms, 70 k-points, bands at 5 k-points): 2.7 min on 32 vCPUs (AMD EPYC).", "r²SCAN single point (12 atoms, 36 k-points): 9 s on 4 vCPUs (AMD EPYC).", "r²SCAN single point (12 atoms, 336 k-points): 13 s on 16 vCPUs (AMD EPYC).", "r²SCAN single point with band energies (12 atoms, 180 k-points, bands at 248 k-points): 16 s on 16 vCPUs (AMD EPYC).", "Together these used 2.1 vCPU-hours."]}}